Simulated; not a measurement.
{"formula": "Ag2PdP2O7", "space_group": "C2/c", "property": "elastic stiffness", "method": {"name": "r²SCAN, from the stresses under strains of about 1% with the atoms relaxed, at 0 K", "program": "dft", "known_error": "In our tests of r²SCAN on semiconductors and insulators without moments, the bulk modulus was typically 6% from the measured one (167 crystals), and the shear modulus 4%, mostly too high (57)."}, "notes": ["The constants are the independent ones, in Voigt's notation, with x along a and y in the plane of a and b.", "The first three moduli are a polycrystal's, as Hill's means of Reuss's and Voigt's bounds, and they give the sound speeds and the Debye temperature. The hydrostatic bulk modulus is a single crystal's, in the limit of zero pressure. The minimum conductivity is Cahill's estimate of what vibrations alone would carry in the same solid fully disordered, at high temperature, and isn't the crystal's.", "An elastically stable crystal can still have unstable vibrations.", "The remaining notes are on the crystal's structure and ground state.", "r²SCAN puts Cu's and Ag's filled d levels too high, so such a compound's gap is typically 0.8 to 1.5 eV too narrow, and can close."], "values": {"bulk_modulus_GPa": 64.3, "shear_modulus_GPa": 11.5, "young_modulus_GPa": 32.6, "poisson_ratio": 0.42, "elastically_stable": true, "elastic_constants_GPa": {"C11": 119, "C12": 55.1, "C13": 82.9, "C22": 66.2, "C23": 57.6, "C33": 112, "C44": 23.9, "C55": 6.3, "C66": 21.8, "C15": 18.8, "C25": 2.6, "C35": 15.0, "C46": -4.0}, "density_g_per_cm3": 4.95, "hydrostatic_bulk_modulus_GPa": 52.1, "bulk_modulus_bounds_GPa": [52.1, 76.5], "shear_modulus_bounds_GPa": [5.9, 17.2], "universal_anisotropy_index": 10, "bulk_over_shear_modulus": 5.57, "young_moduli_along_x_y_z_GPa": [28.9, 19.8, 35.3], "linear_compressibilities_along_x_y_z_per_TPa": [9.3, 4.04, 5.76], "longitudinal_sound_speed_km_per_s": 4.01, "transverse_sound_speed_km_per_s": 1.53, "mean_sound_speed_km_per_s": 1.73, "debye_temperature_K": 215, "minimum_lattice_thermal_conductivity_W_per_m_K": 0.68}, "structure": {"cell": {"a": 16.272, "b": 5.554, "c": 8.56, "beta": 120.67}, "sites": [["Ag", "8f", 0.2435, 0.2056, 0.291], ["Pd", "4a", 0, 0, 0], ["P", "8f", 0.1023, 0.3429, 0.849], ["O", "4e", 0, 0.5245, 0.25], ["O", "8f", 0.1061, 0.1908, 0.003], ["O", "8f", 0.1068, 0.1918, 0.7028], ["O", "8f", 0.1792, 0.4692, 0.424]], "relaxed_in": "r²SCAN", "starting_structure": "a measured one from the Crystallography Open Database"}, "ground_state": {"method": "r²SCAN", "program": "dft", "energy_above_hull_meV_per_atom": 0, "magnetic_order": "none"}, "notes_on_the_results": {"notes": ["The crystal is so anisotropic that its polycrystal's moduli are only a rough guide. The stiffness against a strain in the proportions ε₁ = −0.2, ε₂ = 0.2, ε₃ = −0.1, ε₅ = 1 is so near zero that a small error could make the crystal unstable."]}, "run_times": {"this_property": ["r²SCAN relaxation in a fixed cell for the elastic constants, 9 runs (24 atoms, 72 k-points): from 11 s (1 step) to 50 s (7 steps) on 16 vCPUs (AMD EPYC), summing to 4.7 min."]}}